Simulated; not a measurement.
{"formula": "SrGaAtO6", "space_group": "P-31c", "property": "spin–orbit splittings at the band edges", "method": {"name": "r²SCAN with spin–orbit coupling", "program": "dft", "known_error": "In our tests on 11 semiconductors with no atom heavier than tellurium, r²SCAN's split-off energies were typically 5% under the measured ones (in Carrier and Wei, arXiv:cond-mat/0403409), while its gaps are usually too narrow, and its spin splittings have had only one test against measurement (Sakano et al., arXiv:1205.3005)."}, "notes": ["The bands, and so the gap, were made self-consistent with spin–orbit coupling, with no atom moved.", "The crystal has an inversion, which with time reversal keeps every level twofold, so no band's spins are split.", "Coordinates of k are in the reciprocal axes of the conventional cell.", "The remaining notes are on the crystal's structure and ground state.", "Nearly all the compounds of At from which the hull is built are copies of like elements' compounds, so a missing competing phase is likelier than usual.", "Spin–orbit coupling, left out unless a result names it, is strong in At. In our r²SCAN tests it raised four astatides' formation energies by 0.2 eV per At atom, lowered KAtF₄'s by as much, and narrowed the astatides' gaps by up to 0.9 eV.", "The gap in r²SCAN is typically 20 to 30% too narrow, by our tests."], "values": {"r²SCAN_gap_without_the_coupling_eV": 1.82, "r²SCAN_gap_with_the_coupling_eV": 1.86, "valence_top_at": "near k = (0.19, 0.19, 0.39)", "conduction_bottom_at": "Γ", "valence_spin_splitting_meV": 0, "valence_spin_splitting_coefficient_α_eV_Å": 0, "conduction_spin_splitting_meV": 0, "conduction_spin_splitting_coefficient_α_eV_Å": 0}, "structure": {"cell": {"a": 5.259, "c": 10.868}, "sites": [["Sr", "2b", 0, 0, 0], ["Ga", "2c", "1/3", "2/3", 0.25], ["At", "2d", "2/3", "1/3", 0.25], ["O", "12i", 0.001, 0.3776, 0.147]], "relaxed_in": "r²SCAN", "starting_structure": "a guess, made by putting other elements into another crystal's structure, with its cell estimated from like compounds, by learned potentials and a fit to DFT's volumes"}, "ground_state": {"method": "r²SCAN", "program": "dft", "energy_above_hull_meV_per_atom": 64, "magnetic_order": "none"}, "notes_on_the_results": {"notes": ["Without the coupling, neither edge is a threefold level that lies clear of the other bands, so no split-off energy is given."]}, "run_times": {"this_property": ["r²SCAN+SOC single point with band energies (18 atoms, 48 k-points, with a search for the band edges over many further k-points): 5.5 min on 16 vCPUs (Intel Xeon)."]}}